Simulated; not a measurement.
{"material": "amorphous Sr₀.₇Si₀.₃O₁.₃ on GaN", "family": "amorphous insulators on GaN and silicon carbide", "design": {"channel": "GaN", "host": "Sr", "guest": "Si", "share": 0.3, "nitrogen": 0}, "what": "band alignment of amorphous Sr₀.₇Si₀.₃O₁.₃ on GaN(0001)", "method": "The line-up is the mean of 10 stacks in r²SCAN, and the insulator's edges are the median of 6 vibrating cells in dielectric-dependent PBE0. All were quenched with the learned potential PET-MAD. The channel's edges are HSE06's, with spin–orbit coupling. The code is our DFT code, but for the channel's lattice and spin–orbit shift and the permittivity, which are VASP's. The interfaces are abrupt, with no interlayer. A stack has a gap if r²SCAN gives it over 0.3 eV at its one k-point. The others are averaged in, and the barriers are unsound if they are the majority. VASP is version 6.6.1, in our patched build r9 for the channel, and our patched build r10 for the permittivity. Stacks and cells of the glass are tested by their structures, with limits of our own, and those that fail are left out of the means. A stack fails if no chain of bonds leads through its insulator, if it holds a molecule of N₂, or if it partly crystallised. A cell of the glass fails for either of the last two reasons, and also counts as partly crystallised if neighbouring cations' bond-order vectors q₆ overlap by over 0.5 on average. One with a bond between two anions is also run in r²SCAN on 2×2×2 k-points, and fails unless it has a gap of at least 0.5 eV there. Any that fail several tests are counted under only one. The method's own check against measurements was made without these tests. In 1 of the 6 cells of the glass that count, the relaxation stopped with a force of over 0.1 eV/Å left. The largest is 0.23 eV/Å. PET-MAD gives forces in two ways, as the gradient of its energy and by a quicker direct prediction, which needn't agree with it. The glass alone was quenched with the gradient. The stacks, and the glasses in the method's own check against measurements, were quenched with the direct forces. On average, the middles of the stacks' films are 87% as dense as the glass. The optical permittivity is from r²SCAN in VASP.", "check_against_measurements": {"summary": "Barriers for holes were compared with 18 photoemission values from three groups, mostly of simple oxides on GaN. A change of insulator within one group's values was 0.63 eV off, against 1.03 eV for predicting no change, but among the metal oxides alone it was hardly better than predicting no change. Barriers for electrons failed the same check (1.6 eV off, no better than no change), and oxynitrides, the interface's own dipole and the other properties are unchecked.", "properties": {"barrier for holes": {"bar": "missed, with an error in a change of 0.63 eV, where 0.5 was allowed and predicting no change gives 1.03", "least_change_taken_as_resolved": "0.65 eV"}}, "failed": {"barrier for electrons": "an error in a change of 1.63 eV, against a bar of 0.50 and 1.60 for predicting no change"}}, "known_limit": "Against 12 measured cases on GaN and SiC, ten of this method's conduction edges were within about 0.8 eV, as often high as low. MgO's was about 3 eV too low, and that of an oxide of Al and Ti 1.5 eV too high. So a change in the barrier for electrons between insulators was no better than predicting none.", "caveats": ["By our own rule, a cell is partly crystallised if its cations' strongest Bragg peak is over half a perfect crystal's. Glassy ones have 0.15 to 0.4 of it, and some lie between.", "The hybrid's gaps of these glasses can miss those of real films by about 2 eV either way. Silica's is 9.9 eV against a measured 8.9 (Afanas'ev and Stesmans, 2000), and MgO's barriers on GaN are 2.3 eV for holes and 0.1 for electrons, against a measured 1.2 and 2.8 (Supardan and colleagues, 2019)."], "percent_of_stacks_with_a_gap": 100.0, "channel_gap_ev": 3.154, "values": {"electron_barrier_ev": 2.057, "hole_barrier_ev": 0.677, "insulator_gap_ev": 5.888, "density_g_cm3": 3.875, "optical_permittivity": 2.813}, "standard_errors_of_sampling": {"electron_barrier_ev": 0.163, "hole_barrier_ev": 0.16, "insulator_gap_ev": 0.132, "density_g_cm3": 0.033, "optical_permittivity": 0.015}, "tests_of_the_structures": {"stacks": {"calculated": 10, "passed": 10}, "cells_of_the_glass": {"calculated": 6, "passed": 6}}, "definitions": "The barrier for holes is the channel's valence edge less the insulator's, and that for electrons is the insulator's conduction edge less the channel's. By our own rule, the glass's valence edge passes over one filled level for every 20 anions, which in oxides usually puts it 0.2 to 0.7 eV under the highest, and with nitrogen can put it further. Its conduction edge passes over up to as many empty levels that are spread over fewer than ten atoms.", "run_times": ["r²SCAN and HSE06 on the channel's crystal in our DFT code (4 atoms): 11 s on 16 vCPUs (Intel Xeon).", "melt and quench of the insulator on the channel with PET-MAD, 10 runs (292 atoms): 533 to 1,577 s each on 16 vCPUs (AMD EPYC, Intel Xeon).", "r²SCAN relaxation of the stack in our DFT code, 10 runs (382 atoms): 424 to 1,508 s each on 16 vCPUs (AMD EPYC, Intel Xeon).", "melt, quench and vibrations of the glass with PET-MAD, on its energy's gradient, 6 runs (106 atoms): 2,519 to 3,505 s each on 4 vCPUs (AMD EPYC).", "r²SCAN relaxation of the glass in our DFT code, 6 runs (106 atoms): 272 to 932 s each on 16 vCPUs (AMD EPYC, Intel Xeon).", "levels of the glass in our DFT code, once with HSE06 and twice with dielectric-dependent PBE0, 6 runs (106 atoms): 210 to 1,200 s each on 16 vCPUs (AMD EPYC, Intel Xeon)."]}